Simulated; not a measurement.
{"formula": "SrAgScSe3", "space_group": "P2_1/m", "property": "Seebeck coefficient against doping and temperature", "of": {"carriers": "electrons"}, "method": {"name": "Boltzmann equation at a constant relaxation time, on r²SCAN's bands with spin–orbit coupling", "program": "The DFT code and BoltzTraP2 26.3.1", "known_error": "In our tests on 18 doped crystals with gaps under 1 eV in r²SCAN, it missed 76 measured coefficients by 24 μV/K in the median, and nine in ten by under 100. Our checks add no k-points between the lines that a note describes, so a value can occasionally be off by several times what they show, above all where many bands cross near an edge, as in a supercell."}, "notes": ["Each mass is that of one parabolic band with as many electrons and the same conductivity or Seebeck coefficient. Those are of the electrons alone, and count the undoped crystal's own among them.", "The values without an axis are for grains of all orientations side by side. In so low a symmetry the axes are the conductivity's principal ones, which are found anew at each doping and temperature.", "While one sign of carrier conducts, the coefficient depends on how the relaxation time changes with energy, and not on its length. The second set of values has scattering in proportion to the density of states, which in doped crystals missed measurements by more, nearly always falling short, and sometimes had the wrong sign.", "The highest power factor is sought among the dopings of 10¹⁷ to 10²¹ per cm³ that give the coefficient the carriers' own sign, and leave the Fermi level within 0.5 eV of the gap.", "Doping only moves the Fermi level in the static crystal's bands, which is crude at 10²¹ per cm³. Phonon drag and polarons are left out, and whether the crystal can be so doped or so heated isn't calculated.", "The remaining notes are on the crystal's structure and ground state.", "r²SCAN puts Cu's and Ag's filled d levels too high, so such a compound's gap is typically 0.6 to 1.1 eV too narrow, and can close."], "caution": "Some of these results are doubtful; see the notes after them.", "structure": {"cell": {"a": 8.125, "b": 4.069, "c": 9.232, "beta": 105.75}, "sites": [["Ag", "2e", 0.0919, 0.25, 0.089], ["Sr", "2e", 0.212, 0.25, 0.7521], ["Sc", "2e", 0.6774, 0.25, 0.6604], ["Se", "2e", 0.1021, 0.25, 0.3728], ["Se", "2e", 0.5551, 0.25, 0.3545], ["Se", "2e", 0.7231, 0.25, 0.9675]], "relaxed_in": "r²SCAN", "starting_structure": "a calculated one from the Alexandria database"}, "values": {"net_doping_per_cm3": [1e+18, 1e+19, 1e+20, 1e+21], "seebeck_coefficient_microvolt_per_K": {"300 K": [-453, -260, -99, -22], "600 K": [-544, -347, -162, -41], "900 K": [-472, -394, -205, -59]}, "seebeck_coefficient_with_scattering_by_density_of_states_microvolt_per_K": {"300 K": [-400, -209, -62, 5], "600 K": [-492, -297, -122, 5], "900 K": [-466, -347, -161, -4]}, "seebeck_coefficient_by_axis_microvolt_per_K": {"best conducting": {"300 K": [-457, -264, -104, -25], "600 K": [-551, -354, -169, -50], "900 K": [-426, -403, -214, -72]}, "second": {"300 K": [-452, -259, -99, -14], "600 K": [-542, -345, -160, -25], "900 K": [-542, -390, -198, -36]}, "third": {"300 K": [-435, -240, -62, -50], "600 K": [-501, -303, -111, -76], "900 K": [-375, -348, -160, -102]}}, "conductivity_over_relaxation_time_1e18_per_ohm_m_s": {"300 K": [0.048, 0.47, 4.4, 29], "600 K": [0.043, 0.43, 4.1, 28], "900 K": [0.049, 0.4, 3.8, 26]}, "conductivity_over_relaxation_time_by_axis_1e18_per_ohm_m_s": {"best conducting": {"300 K": [0.068, 0.67, 6.5, 50], "600 K": [0.064, 0.64, 6.2, 49], "900 K": [0.078, 0.61, 5.9, 47]}, "second": {"300 K": [0.064, 0.64, 5.9, 34], "600 K": [0.058, 0.58, 5.4, 32], "900 K": [0.061, 0.52, 4.9, 29]}, "third": {"300 K": [0.011, 0.11, 0.79, 2.5], "600 K": [0.0079, 0.077, 0.6, 2.5], "900 K": [0.0075, 0.057, 0.47, 2.5]}}, "undoped_seebeck_coefficient_microvolt_per_K": {"600 K": -81, "900 K": -88}, "undoped_seebeck_coefficient_with_scattering_by_density_of_states_microvolt_per_K": {"600 K": -241, "900 K": -219}, "undoped_seebeck_coefficient_by_axis_microvolt_per_K": {"best conducting": {"600 K": 130, "900 K": 58}, "second": {"600 K": -526, "900 K": -414}, "third": {"600 K": 30, "900 K": 55}}, "undoped_conductivity_over_relaxation_time_1e18_per_ohm_m_s": {"600 K": 0.00088, "900 K": 0.027}, "undoped_conductivity_over_relaxation_time_by_axis_1e18_per_ohm_m_s": {"best conducting": {"600 K": 0.0016, "900 K": 0.051}, "second": {"600 K": 0.00083, "900 K": 0.025}, "third": {"600 K": 0.00019, "900 K": 0.0049}}, "undoped_carriers_of_each_sign_per_cm3": {"600 K": 1.1e+16, "900 K": 3.9e+17}, "fermi_level_above_the_conduction_band_bottom_eV": {"300 K": [-0.07, -0.01, 0.1, 0.43], "600 K": [-0.2, -0.08, 0.07, 0.42], "900 K": [-0.34, -0.17, 0.03, 0.4]}, "conductivity_mass_in_electron_masses": {"300 K": [0.59, 0.6, 0.64, 0.98], "600 K": [0.65, 0.65, 0.69, 1.0], "900 K": [0.71, 0.71, 0.75, 1.1]}, "seebeck_mass_in_electron_masses": {"300 K": [0.73, 0.73, 0.77, 0.72], "600 K": [0.74, 0.74, 0.74, 0.69], "900 K": [0.73, 0.73, 0.72, 0.67]}, "highest_power_factor_over_relaxation_time_1e10_W_per_m_K2_s": {"300 K": 4.5, "600 K": 11, "900 K": 17}, "doping_at_that_power_factor_per_cm3": {"300 K": 6e+19, "600 K": 1e+20, "900 K": 2e+20}, "seebeck_coefficient_at_that_power_factor_microvolt_per_K": {"300 K": -133, "600 K": -154, "900 K": -161}, "gap_of_these_bands_eV": 0.88}, "ground_state": {"method": "r²SCAN", "program": "dft", "energy_above_hull_meV_per_atom": 18, "magnetic_order": "none"}, "notes_on_the_results": {"notes": ["The undoped crystal's own electrons and holes change the coefficient by 10 μV/K or more up to 10¹⁸ per cm³ at 900 K, and the second set's often at heavier doping and lower temperature too. Those values hang on the gap, and on giving electrons and holes the same relaxation time. r²SCAN usually makes a gap too narrow. HSE06 gives these bands a gap of 1.40 eV.", "The bands have a gap of 0.88 eV, against a gap of 0.91 eV without spin–orbit coupling.", "Within 0.3 eV of their bottom, the conduction bands have minima at the zone-boundary point k = (0, 0, 0.5) (one valley). Here k is in the reciprocal axes of the conventional cell. Valleys with a barrier of under 15 meV between them count as one. Where two bands cross, the interpolation can make the crossing look like a valley.", "The sums count the calculated bands' states within 1.2 eV of the band edges, with BoltzTraP2's limit on the Fermi function's argument (fd._FD_XMAX) set to 60. For the second set, our script finds the mean squared velocity at each energy in bins of 0.005 meV, on up to eight randomly shifted k-meshes.", "BoltzTraP2 interpolated the bands from 417 k-points that symmetry leaves distinct, and misses further points near the edges by about 1 meV. The crystal's lattice planes lie up to 8.9 Å apart, so each k-point near a band edge was put on a line of 12 across the zone, at right angles to those planes. As a check, the sums were repeated with lines of half as many, and with a Fourier series that is smoother from one line to the next, each time with other random shifts. That changes the given tables of Seebeck coefficients and conductivities by 2% or less, with a coefficient's size taken as at least 86 μV/K and at most 500.", "The undoped values hang on the gap, and the coefficient above all on the assumption that electrons and holes have the same relaxation time. At 600 K they hold only for a perfect crystal, since a real one's defects can outnumber so few carriers. At 300 K so few carriers cross the gap that they aren't given."]}, "run_times": {"this_property": ["r²SCAN+SOC single point with band energies, 3 runs (12 atoms, 72 k-points): from 43 s (bands at 46 k-points) to 78 s (bands at 102 k-points) on 16 vCPUs, summing to 2.9 min.", "r²SCAN+SOC single point with band energies (12 atoms, 72 k-points, bands at 189 k-points): 3.2 min on 16 vCPUs (Intel Xeon).", "BoltzTraP2, band interpolation and Boltzmann transport, 3 runs (12 atoms, 9 bands): from 12 s to 17 s (both of those: 417 irreducible k-points) on 4 vCPUs (Intel Xeon), summing to 44 s.", "BoltzTraP2, band interpolation and search for valleys (12 atoms, 9 bands, 234 irreducible k-points): 3 s on 4 vCPUs (AMD EPYC).", "Together these used 1.7 vCPU-hours."]}}